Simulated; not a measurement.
{"film": "amorphous Ga–Zn oxide (Ga:Zn = 1:1)", "defect": "one H in an oxygen vacancy", "method": "Plane-wave PAW DFT in VASP 6.6.1, with the potentials In_d, Ga_d_GW, Zn, O and H, at 450 eV, in a periodic amorphous cell of about 72 metal atoms, made self-consistent at the one k-point (¼, ¼, ¼). Each run begins with a rough one in PBEsol, which in a charged cell gives a BRMIX warning, as it starts from neutral atoms. Every run is a single point at a structure that r²SCAN relaxed in our DFT code, in a cell that a learned potential had quenched. A defect's structure is a minimum from a search about one site. It needn't be the lowest there, nor its charge the stable one. The cell has one defect for about 100 O, and a uniform background cancels any charge. Its O are matched to the perfect film's by the least movement, which also names any vacant site, and a distance from the defect is from the nearest of that site and its H. r²SCAN and LAK are meta-GGAs, and HSE06 is a screened hybrid. A quadrupole coupling, as NMR sees it, is C_Q = eQV_zz/h, where V_zz is the largest principal value in size of the electric field gradient at the nucleus, with the atoms at rest and no spin. η is that tensor's asymmetry, from 0 to 1, and near 1 the sign of C_Q means little. Q is 2.85783 for ²H, −25.58 for ¹⁷O, 772 for ¹¹⁵In, 107 for ⁷¹Ga and 122 for ⁶⁷Zn, in mb (Pyykkö, Mol. Phys. 116, 1328, 2018), the last good to 8%. The cores are frozen, so their polarisation is left out. The atoms described are any H, any hydroxyl's O, the nearest metal to any H on metal and, where electrons are trapped, the nearby metal or pair of metals whose spheres gain most s electrons in r²SCAN. Beside an H, those must also match the metals that hold the electrons in our DFT code. If that leaves no O or no metal, the most changed one is added, which is that within 4 Å whose 1s level the defect moves most, up or down. In, Ga and Zn count as bonded to O within 2.65, 2.35 and 2.5 Å, and to H within 2.45, 2.2 and 2.25, and H to O within 1.3.", "film's_making": "The film is modelled by 8 cubic, periodic and stoichiometric cells of 162 atoms, with no surface and no hydrogen of their own. A learned potential cooled each from a melt, at 10 K/ps from 1,900 to 700 K, at no pressure. r²SCAN relaxed the cells to zero pressure, though a cube keeps a shear stress of about 1 GPa, and aged them: it put a vacancy (neutral, and +2) or a proton at each O, or a hydride beside each metal atom, relaxed, undid that and relaxed again, and kept any form that was over 0.04 eV lower with no O–O or metal–metal bond. A wider search can still find lower ones. A sputtered or ALD film isn't made so, and its structure may differ.", "known_errors": "Against PySCF's r²SCAN with all electrons in 11 small molecules, the gradients at In, Ga and Zn were on average 10 to 12% too small with the usual potentials, and 2 to 4% with semicore ones, which free the next s and p shells. With either they were about 4% too small at O, and 3% too large at H. In four cells of amorphous InGaZnO₄, semicore potentials raised In's by 10%, Ga's by 9% and Zn's by 4%. No value here is corrected for that. In five defects' cells with the usual potentials, a cutoff of 600 eV or four k-points moved an element's in r²SCAN by under 1% on average. No larger cell was tried, and no second code has repeated a film.", "lab_check": "Against seven measured couplings of Zn, Ga and O in crystalline oxides and hydroxides, r²SCAN's median miss was 20%, which misses our bar of 15%, LAK's 20% and HSE06's 18%. r²SCAN's were 20 to 26% too small at three Ga, 43% at the one Zn, and up to 17% too large at three O. With semicore potentials, which we tried afterwards, its median miss was 18%. We found none at In or H, or in a film.", "series": "Quadrupole couplings: single H atoms in oxygen vacancies in amorphous Ga–Zn oxide (Ga:Zn = 1:1)", "cell": {"name": "cell 8, site 98", "atoms_with_no_defect": "Ga36 Zn36 O90", "side_Å": 12.65, "film's_density_g/cm³": 5.17}, "charge": "+1", "hydrogen_is": "H on metal", "metals_about_the_vacant_site_in_the_perfect_film": "GaZn3", "atoms_within_4_Å_of_the_defect_or_described_below,_by_their_numbers_in_this_cell,_xyz_in_Å": "the vacant site: -0.03 -0.28 0.23; H 161: 0.00 0.00 0.00; Zn 41: 1.70 -0.25 0.19; Zn 51: -1.13 1.33 0.33; Ga 9: -1.00 -1.32 -1.26; O 130: 0.04 -2.51 -0.29; O 128: -1.94 0.38 -1.59; O 83: -1.28 0.71 2.30; O 136: 1.91 0.68 1.95; O 110: 0.36 1.68 -2.31; O 146: 0.24 2.83 0.58; O 127: 2.43 -0.22 -1.61; Zn 40: 0.47 0.08 3.11; O 141: 2.64 -1.92 0.78; O 90: -0.23 -1.44 -2.93; O 108: -2.71 -1.92 -0.72; Ga 27: 1.79 -3.14 -0.29; Ga 6: 1.66 2.50 1.71; Ga 1: -1.27 1.38 -3.05; Zn 38: 0.92 3.26 -1.33; Ga 31: 2.08 1.19 -2.74; O 79: -2.81 2.33 0.21; Zn 65: -3.20 -0.07 2.30; O 99: 0.01 -1.66 3.85; Zn 70: -0.75 -4.09 0.53", "nuclei": [{"nucleus": "²H of atom 161", "is": "an H on metal", "neighbours_(and_how_many_O_each_metal_has)": "Zn at 1.73 Å (3 O), Zn at 1.78 Å (4 O), Ga at 2.09 Å (4 O); nearest O at 2.53 and 2.53 Å", "C_Q_MHz": {"r²SCAN": 0.047, "LAK": 0.048, "HSE06": 0.049}, "η": {"r²SCAN": 0.79, "LAK": 0.81, "HSE06": 0.79}}, {"nucleus": "¹⁷O of atom 128", "is": "the most changed O within 4 Å", "neighbours_(and_how_many_O_each_metal_has)": "Ga at 1.89 Å (4 O), Ga at 1.97 Å (4 O), Zn at 1.97 Å (4 O), Zn at 2.29 Å (4 O)", "from_the_defect_Å": 2.53, "in_the_perfect_film": "Ga at 1.87 Å (5 O), Zn at 1.94 Å (4 O), Ga at 2.07 Å (5 O), Zn at 2.21 Å (5 O)", "moved_from_there_Å": 0.06, "in_the_perfect_film_in_r²SCAN": {"C_Q_MHz": -2.08, "η": 0.96}, "C_Q_MHz": {"r²SCAN": -2.21, "LAK": -2.14, "HSE06": -2.34}, "η": {"r²SCAN": 0.93, "LAK": 0.97, "HSE06": 0.92}}, {"nucleus": "⁶⁷Zn of atom 41", "is": "the nearest metal to an H on metal", "neighbours": "O at 1.95, 2.00 and 2.00 Å; H at 1.73 Å; nearest metal Ga at 2.93 Å", "from_the_defect_Å": 1.73, "in_the_perfect_film": "O at 1.90, 1.98, 2.01 and 2.04 Å; nearest metal Zn at 2.73 Å", "moved_from_there_Å": 0.25, "in_the_perfect_film_in_r²SCAN": {"C_Q_MHz": 20.9, "η": 0.96}, "C_Q_MHz": {"r²SCAN": 24.6, "LAK": 25.0, "HSE06": 25.1}, "η": {"r²SCAN": 0.45, "LAK": 0.44, "HSE06": 0.47}}], "other_atoms_within_4_Å": {"columns": "the atom (and its neighbours), its distance from the defect in Å, C_Q in MHz in the perfect film in r²SCAN, the same here in r²SCAN, LAK and HSE06, and η here in r²SCAN", "rows": ["Zn 51 (4 O and 1 H, was 5 O) 1.78 -23.8 -16.8 -17.3 -17.6 0.52", "Ga 9 (4 O and 1 H, was 5 O) 2.06 7.3 28.3 28.6 29.3 0.04", "O 130 (Ga2Zn) 2.29 4.37 4.72 4.32 4.94 0.67", "O 83 (GaZn3) 2.62 2.55 -2.30 -2.31 -2.30 0.96", "O 136 (GaZn2, was GaZn3) 2.77 2.30 2.95 2.85 3.02 0.68", "O 110 (Ga2Zn) 2.88 5.25 5.35 5.07 5.48 0.40", "O 146 (GaZn3) 2.90 -3.24 -3.20 -3.09 -3.28 0.52", "O 127 (Ga2Zn) 2.93 5.88 5.88 5.47 6.08 0.21", "Zn 40 (4 O) 2.94 21.9 25.1 25.7 25.5 0.66", "O 141 (Ga2Zn) 3.18 -5.16 5.37 5.02 5.56 0.85", "O 90 (GaZn2) 3.28 4.34 4.44 4.07 4.63 0.64", "O 108 (Ga2Zn) 3.28 4.70 4.51 -4.11 4.76 0.96", "Ga 27 (4 O) 3.42 13.6 13.2 13.3 13.7 0.69", "Ga 6 (4 O) 3.46 8.6 -8.4 -8.4 -8.8 0.96", "Ga 1 (4 O, was 5 O) 3.58 20.7 -21.5 -21.7 -22.2 0.86", "Zn 38 (4 O) 3.64 28.5 -28.2 28.5 -29.6 1.00", "Ga 31 (4 O) 3.64 -12.1 -12.6 -12.7 -13.2 0.66", "O 79 (GaZn2) 3.66 5.25 5.31 4.95 5.52 0.19", "Zn 65 (4 O) 3.79 -25.8 -22.5 -22.7 -23.7 0.84", "O 99 (GaZn3) 3.87 -3.34 -4.10 -3.81 -4.28 0.27", "Zn 70 (4 O) 3.89 28.6 23.9 24.2 24.2 0.45"]}, "run_times": ["r²SCAN ground state, with core levels and field gradients, in VASP, 2 runs (162 atoms): 551 to 628 s each on 16 vCPUs (AMD EPYC).", "LAK ground state, with core levels and field gradients, in VASP (162 atoms): 522 s on 16 vCPUs (Intel Xeon).", "HSE06 ground state, with core levels and field gradients, in VASP (162 atoms): 3,563 s on 16 vCPUs (AMD EPYC)."]}